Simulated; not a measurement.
{"material": "amorphous SiO₂/largely crystalline HfO₂ with an oxide layer of Rb, at 10.9×10¹⁴ cations/cm²", "family": "thinner and thicker dipole layers between amorphous silica and largely crystalline hafnia", "design": {"dopant": "Rb", "codopant": null, "share": 50, "cations": 12}, "added_cations_1e14_per_cm2": {"Rb": 10.88}, "method": "Learned potentials made this structure. NEP89 quenched the two films, and PET-MAD relaxed them, and then, with every mass set to 25 u, melted the middle of the stack at 5000 K, held it at 3200 K for 4.5 ps, cooled it to 1400 K in 9 ps and then to 100 K, and relaxed it. r²SCAN at 500 eV (PAW, Γ point, dipole correction) then relaxed it for up to 12 steps, towards 0.12 eV/Å. Atoms tagged 0 stayed where the potentials put them, and those tagged 2 moved as one body. The undoped stacks' and crystalline oxides' values were calculated beforehand in the DFT code, with the same PAW files. A threshold shift is the vacuum step of a blank, which is the same stack with a layer of HfO₂, less this stack's. The blank's layer has as many cations as this one. What HSE06 adds to the blank is taken from a blank with eight. No cell was tested for whether bonds still join the silica to the hafnia.", "check_against_measurements": "At this dose the method failed its check. With La, Al and Y, mean shifts from the blank were 0.37 V off, where predicting no shift gives 0.29, though the three came out in the measured order. From the stack with no layer, which wasn't the check's zero, they were 0.20 V off. The measured values were interpolated or scaled from other doses, and the other elements and quantities are unchecked at this one. No measured shift was compared for Rb.", "limits": "There is no silicon channel, gate metal or fixed charge, and the layer was put at the interface by hand. The potentials have no explicit long-range electrostatics. PET-MAD's energies favour large dipoles more than r²SCAN's do, so it probably exaggerates differences between layers. The slab's free faces can set its gap. The melt's height is fixed by an assumed volume for each oxide, which the added thickness mostly repeats.", "note": "This is one small glass. Its step scatters from glass to glass by 0.6 to 1.2 V, depending on the layer, so only the mean of many is a prediction. A state's shares are as the DFT code divides it among the atoms, and another division would give other shares.", "zero_of_the_shifts": "The blank only adds HfO₂ to HfO₂, which should shift nothing, yet its vacuum step lies 0.41 ± 0.05 V from that of the stack with no layer, for an unknown cause. So the zero of these shifts is unsure by about that much, and those from the blank were mostly more negative than the measured ones.", "threshold_shift_of_all_cells_V": {"mean": -2.973, "standard_error": 0.124, "cells": 98, "mean_from_the_stack_with_no_layer": -2.576}, "r2SCAN": {"vacuum_step_hafnia_less_silica_eV": 1.462, "slab_gap_eV": 2.672, "highest_filled_state_shares": {"O": 0.95, "Si": 0.0, "Hf": 0.05, "Rb": 0.0}, "lowest_empty_state_shares": {"O": 0.67, "Si": 0.21, "Hf": 0.0, "Rb": 0.12}, "threshold_shift_V": -3.272, "largest_force_left_eV_per_angstrom": 0.38, "dopants": {"Rb": {"effective_coordination_number": 4.9, "oxygen_bond_angstrom": 2.881, "share_of_its_oxygens_on_Si": 0.57, "share_of_its_oxygens_on_Hf": 0.6}}, "Si_O_Si_bridges": 42, "oxygens_on_one_Si": 12, "O_O_bonds": 0}, "structure_from_the_learned_potentials": {"cell_angstrom": [10.5, 10.5, 31.0], "elements": "O Si Si Si O O O Si O O O Si Si O Si O Si Si Si O Si O O Si O O O Si Si O O O O O Si O O Si O O Si O O O O Si O O Si O O O O Si O Si O O O Si Si O O Si O O O O O O O O Hf O O Hf O O O O Hf O O Hf Hf O Hf O O O Hf O Hf O O O O O Hf O Hf O O O Hf O O Hf O O Hf Hf O O Hf O O O O Hf Hf O O O O Hf O Hf O O Hf O O O Hf O O O Hf O Hf O O Hf Rb Rb Rb Rb Rb O O O O Rb Rb Rb Rb Rb Rb Rb O O", "tags": "111000111110010001101110010110011100010110000011001010110000011100100001212122111212211222111112212121112212111121222211221111222212112222221121111111111111111111", "positions_angstrom": [[3.909, 2.323, 11.95], [4.123, 3.899, 11.551], [6.358, 7.412, 9.238], [1.159, 3.825, 6.034], [6.919, 7.622, 6.05], [6.469, 1.469, 6.271], [10.071, 4.201, 10.006], [8.834, 3.638, 10.925], [4.011, 10.168, 11.378], [7.822, 0.549, 11.292], [4.384, 1.432, 21.142], [8.874, 3.632, 6.359], [10.361, 4.846, 8.534], [0.107, 3.851, 15.77], [3.841, 4.795, 5.838], [1.033, 4.197, 7.62], [7.846, 0.888, 6.948], [7.206, 1.265, 9.914], [4.719, 10.032, 9.943], [4.77, 3.497, 5.439], [6.702, 5.555, 11.811], [10.034, 0.968, 10.092], [1.4, 8.385, 12.924], [8.081, 8.376, 6.933], [1.217, 0.791, 8.27], [8.217, 4.832, 11.809], [1.856, 8.238, 7.451], [1.29, 3.382, 16.71], [0.585, 10.426, 9.454], [8.982, 2.022, 6.653], [10.392, 9.069, 8.903], [5.728, 4.22, 11.829], [5.474, 8.584, 9.959], [6.446, 6.516, 13.017], [2.26, 1.358, 7.168], [3.602, 4.779, 7.437], [3.718, 9.927, 8.661], [9.39, 0.961, 11.559], [2.317, 4.683, 5.245], [7.685, 2.822, 10.083], [3.764, 0.823, 12.567], [7.567, 8.204, 8.493], [1.594, 2.268, 6.019], [10.159, 4.002, 5.408], [4.715, 6.122, 5.516], [6.066, 3.047, 6.322], [3.19, 4.938, 12.265], [5.642, 0.876, 9.865], [0.318, 7.854, 7.927], [0.245, 6.421, 8.7], [1.467, 9.9, 10.698], [8.157, 9.908, 6.392], [10.153, 10.464, 12.574], [4.162, 3.597, 8.379], [9.394, 2.528, 12.041], [4.179, 1.499, 19.491], [7.372, 3.883, 5.797], [3.384, 2.216, 7.98], [7.768, 0.681, 8.534], [3.17, 9.232, 7.285], [5.41, 7.195, 6.526], [3.968, 4.004, 9.905], [6.705, 6.311, 10.343], [1.237, 9.83, 12.343], [5.585, 6.609, 8.041], [2.811, 0.039, 6.391], [2.188, 0.51, 12.971], [9.612, 7.793, 6.806], [8.996, 4.578, 7.682], [4.389, 8.449, 6.594], [5.712, 3.369, 7.894], [4.266, 2.662, 18.401], [4.304, 0.063, 25.326], [7.848, 0.041, 20.198], [5.776, 0.064, 23.941], [6.004, 0.07, 21.198], [3.011, 8.821, 25.698], [8.296, 7.062, 23.747], [9.966, 0.428, 18.032], [5.641, 5.308, 22.176], [3.165, 4.502, 18.53], [8.299, 3.563, 23.748], [1.74, 8.77, 22.159], [4.304, 3.564, 25.329], [6.888, 5.316, 24.233], [3.84, 6.616, 20.917], [1.695, 7.206, 20.884], [5.771, 7.065, 23.939], [0.205, 1.813, 25.749], [0.204, 8.815, 25.752], [7.962, 0.592, 18.2], [7.757, 2.385, 17.702], [0.765, 1.632, 18.916], [8.357, 8.454, 18.588], [3.378, 3.821, 20.422], [3.05, 0.064, 23.74], [5.452, 8.812, 25.754], [9.914, 1.974, 20.371], [9.556, 3.563, 25.329], [7.263, 6.959, 16.292], [1.637, 5.318, 24.227], [7.131, 1.551, 22.095], [4.546, 8.285, 17.077], [1.768, 5.47, 22.094], [1.641, 1.816, 24.226], [0.52, 7.067, 23.936], [7.031, 8.847, 22.03], [6.891, 1.814, 24.234], [4.544, 9.275, 21.674], [4.696, 5.66, 18.254], [6.634, 8.272, 17.485], [8.631, 8.18, 20.524], [5.776, 3.565, 23.942], [10.308, 7.086, 20.308], [1.64, 8.816, 24.224], [0.525, 0.065, 23.935], [0.202, 5.315, 25.752], [5.449, 5.315, 25.755], [2.184, 6.278, 18.921], [3.698, 4.781, 21.996], [9.554, 7.064, 25.329], [8.302, 0.058, 23.748], [5.754, 8.005, 19.503], [9.838, 9.535, 21.427], [2.615, 0.878, 19.467], [9.104, 0.747, 21.725], [3.048, 3.566, 23.745], [9.559, 0.062, 25.328], [8.262, 5.316, 25.702], [8.265, 1.816, 25.704], [2.748, 10.389, 21.522], [3.008, 5.32, 25.698], [7.52, 6.535, 20.82], [2.675, 4.221, 16.524], [6.889, 8.814, 24.232], [3.044, 7.073, 23.743], [0.523, 3.566, 23.936], [3.012, 1.817, 25.697], [4.301, 7.066, 25.327], [5.452, 1.814, 25.755], [5.751, 7.258, 21.478], [1.6, 1.404, 22.112], [8.262, 8.813, 25.705], [3.914, 7.523, 18.805], [2.665, 6.944, 10.49], [8.899, 5.043, 17.672], [8.226, 8.205, 14.058], [4.318, 8.22, 13.834], [4.116, 0.59, 16.427], [5.455, 0.478, 19.172], [2.542, 8.748, 19.732], [1.491, 1.767, 16.848], [1.002, 3.608, 18.397], [0.467, 8.334, 17.703], [6.74, 2.292, 13.769], [1.003, 5.36, 13.71], [9.917, 1.265, 15.26], [5.251, 5.246, 15.598], [9.697, 4.587, 21.523], [6.587, 3.741, 19.986], [7.139, 10.047, 16.687], [4.757, 0.554, 13.757]]}, "structure_after_r2SCAN": {"cell_angstrom": [10.5, 10.5, 31.0], "elements": "O Si Si Si O O O Si O O O Si Si O Si O Si Si Si O Si O O Si O O O Si Si O O O O O Si O O Si O O Si O O O O Si O O Si O O O O Si O Si O O O Si Si O O Si O O O O O O O O Hf O O Hf O O O O Hf O O Hf Hf O Hf O O O Hf O Hf O O O O O Hf O Hf O O O Hf O O Hf O O Hf Hf O O Hf O O O O Hf Hf O O O O Hf O Hf O O Hf O O O Hf O O O Hf O Hf O O Hf Rb Rb Rb Rb Rb O O O O Rb Rb Rb Rb Rb Rb Rb O O", "tags": "111000111110010001101110010110011100010110000011001010110000011100100001212122111212211222111112212121112212111121222211221111222212112222221121111111111111111111", "positions_angstrom": [[3.895, 2.381, 11.871], [4.171, 3.949, 11.526], [6.349, 7.427, 9.246], [1.159, 3.825, 6.034], [6.919, 7.622, 6.05], [6.469, 1.469, 6.271], [10.084, 4.175, 9.981], [8.827, 3.659, 10.902], [4.017, 10.224, 11.378], [7.801, 0.56, 11.267], [4.898, 2.653, 20.979], [8.874, 3.632, 6.359], [10.361, 4.846, 8.534], [0.457, 4.628, 15.672], [3.841, 4.795, 5.838], [1.033, 4.197, 7.62], [7.846, 0.888, 6.948], [7.191, 1.291, 9.905], [4.717, 10.062, 9.947], [4.77, 3.497, 5.439], [6.739, 5.574, 11.828], [10.004, 0.977, 10.079], [1.37, 8.544, 12.978], [8.081, 8.376, 6.933], [1.217, 0.791, 8.27], [8.26, 4.896, 11.738], [1.856, 8.238, 7.451], [1.671, 4.19, 16.59], [0.566, 10.443, 9.46], [8.982, 2.022, 6.653], [10.392, 9.069, 8.903], [5.77, 4.251, 11.817], [5.475, 8.616, 9.944], [6.6, 6.531, 13.052], [2.26, 1.358, 7.168], [3.602, 4.779, 7.437], [3.718, 9.927, 8.661], [9.354, 0.995, 11.55], [2.317, 4.683, 5.245], [7.685, 2.842, 10.048], [3.787, 0.914, 12.551], [7.567, 8.204, 8.493], [1.594, 2.268, 6.019], [10.159, 4.002, 5.408], [4.715, 6.122, 5.516], [6.066, 3.047, 6.322], [3.246, 5.022, 12.174], [5.629, 0.906, 9.815], [0.318, 7.854, 7.927], [0.245, 6.421, 8.7], [1.455, 9.958, 10.71], [8.157, 9.908, 6.392], [10.15, 10.557, 12.583], [4.162, 3.597, 8.379], [9.365, 2.558, 12.019], [4.647, 2.583, 19.334], [7.372, 3.883, 5.797], [3.384, 2.216, 7.98], [7.768, 0.681, 8.534], [3.17, 9.232, 7.285], [5.41, 7.195, 6.526], [4.014, 4.033, 9.881], [6.685, 6.348, 10.359], [1.235, 9.969, 12.36], [5.585, 6.609, 8.041], [2.811, 0.039, 6.391], [2.192, 0.651, 12.94], [9.612, 7.793, 6.806], [8.996, 4.578, 7.682], [4.389, 8.449, 6.594], [5.712, 3.369, 7.894], [4.698, 3.695, 18.198], [4.784, 1.34, 25.195], [8.292, 1.23, 20.096], [6.257, 1.341, 23.81], [6.494, 1.296, 21.121], [3.492, 10.097, 25.567], [8.777, 8.339, 23.616], [10.246, 1.479, 17.939], [5.978, 6.562, 22.049], [3.514, 5.5, 18.346], [8.78, 4.84, 23.617], [2.236, 10.055, 21.966], [4.784, 4.84, 25.198], [7.368, 6.593, 24.101], [4.216, 7.813, 20.72], [2.112, 8.465, 20.714], [6.252, 8.341, 23.808], [0.685, 3.09, 25.618], [0.685, 10.091, 25.62], [8.2, 1.603, 18.041], [8.03, 3.362, 17.392], [1.153, 2.544, 18.817], [8.688, 9.617, 18.494], [3.841, 4.956, 20.255], [3.531, 1.341, 23.609], [5.932, 10.089, 25.623], [10.375, 3.141, 20.246], [10.036, 4.84, 25.198], [7.736, 7.774, 16.261], [2.118, 6.594, 24.096], [7.607, 2.813, 21.96], [5.01, 9.237, 16.888], [2.19, 6.72, 21.948], [2.122, 3.092, 24.094], [1.0, 8.343, 23.805], [7.468, 10.072, 21.902], [7.372, 3.09, 24.103], [4.994, 10.484, 21.481], [5.063, 6.615, 18.018], [7.061, 9.186, 17.347], [9.055, 9.372, 20.428], [6.256, 4.841, 23.811], [10.719, 8.283, 20.152], [2.121, 10.093, 24.093], [1.005, 1.342, 23.804], [0.683, 6.592, 25.62], [5.93, 6.592, 25.624], [2.543, 7.219, 18.749], [4.069, 5.989, 21.806], [10.034, 8.341, 25.197], [8.782, 1.334, 23.617], [6.136, 8.988, 19.299], [10.301, 10.739, 21.297], [3.097, 1.936, 19.394], [9.561, 1.944, 21.609], [3.529, 4.843, 23.613], [10.039, 1.338, 25.197], [8.743, 6.593, 25.571], [8.745, 3.093, 25.572], [3.247, 11.722, 21.517], [3.489, 6.596, 25.567], [7.943, 7.75, 20.776], [3.021, 5.06, 16.341], [7.37, 10.091, 24.101], [3.525, 8.35, 23.611], [1.004, 4.843, 23.805], [3.493, 3.093, 25.566], [4.781, 8.342, 25.196], [5.933, 3.09, 25.623], [6.128, 8.486, 21.338], [2.078, 2.727, 21.991], [8.743, 10.09, 25.574], [4.298, 8.48, 18.595], [2.672, 7.095, 10.634], [9.476, 5.876, 17.697], [8.878, 7.801, 13.832], [4.954, 8.476, 14.249], [4.333, 1.355, 16.442], [5.946, 1.576, 19.039], [2.858, 9.725, 19.298], [1.895, 2.587, 16.747], [1.402, 4.488, 18.246], [0.732, 9.286, 17.499], [6.951, 2.136, 14.218], [1.895, 6.162, 14.056], [10.405, 2.027, 15.069], [6.241, 5.343, 16.041], [10.2, 5.758, 21.384], [6.97, 4.956, 19.997], [7.461, 11.007, 16.516], [4.775, 0.691, 13.744]]}, "run_times": ["melt and quench of 2 cells with the learned potential PET-MAD, 64 runs (162 atoms): 3,650 to 7,437 s each on 4 vCPUs (AMD EPYC).", "r²SCAN relaxation, 106 runs (162 atoms): 187 to 972 s each on 16 vCPUs (AMD EPYC, Intel Xeon).", "HSE06 single point, 4 runs (162 atoms): 448 to 1,031 s each on 16 vCPUs (AMD EPYC, Intel Xeon).", "r²SCAN relaxation (162 atoms): 435 s on 16 vCPUs (AMD EPYC)."]}